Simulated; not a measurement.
{"formula": "Y6MgAl3", "space_group": "P2_1/m", "property": "electric field gradients and quadrupole couplings", "method": {"name": "r²SCAN", "program": "dft", "known_error": "In our tests on 74 crystals, 83 quadrupole couplings of various elements lay typically 10% from the measured ones, and within 25% four times in five, though small ones can be far off."}, "notes": ["The gradients are for atoms at rest. Vzz is the tensor's principal value of largest size. A coupling is the size of eQVzz/h, for the isotope's tabulated quadrupole moment Q (Stone, IAEA, INDC(NDS)-0833, 2021). A site's number counts its element's sites in the structure's order."], "caution": "Some of these results are doubtful; see the notes after them.", "structure": {"cell": {"a": 9.294, "b": 5.182, "c": 11.38, "beta": 107.94}, "sites": [["Y", "2e", 0.0422, 0.25, 0.412], ["Y", "2e", 0.2374, 0.25, 0.9982], ["Y", "2e", 0.3744, 0.25, 0.3403], ["Y", "2e", 0.3944, 0.25, 0.6205], ["Y", "2e", 0.6778, 0.25, 0.2064], ["Y", "2e", 0.848, 0.25, 0.82], ["Mg", "2e", 0.5414, 0.25, 0.908], ["Al", "2e", 0.1212, 0.25, 0.7136], ["Al", "2e", 0.7255, 0.25, 0.5262], ["Al", "2e", 0.9637, 0.25, 0.1166]], "relaxed_in": "r²SCAN", "starting_structure": "a calculated one from the Alexandria database"}, "values": {"sites": {"Y1": {"Vzz_1e21_V_per_m2": 1.27, "asymmetry": 0.44}, "Y2": {"Vzz_1e21_V_per_m2": -2.08, "asymmetry": 0.88}, "Y3": {"Vzz_1e21_V_per_m2": -4.13, "asymmetry": 0.31}, "Y4": {"Vzz_1e21_V_per_m2": -2.91, "asymmetry": 0.57}, "Y5": {"Vzz_1e21_V_per_m2": -1.31, "asymmetry": 0.78}, "Y6": {"Vzz_1e21_V_per_m2": 3.34, "asymmetry": 0.25}, "Mg": {"Vzz_1e21_V_per_m2": 0.57, "asymmetry": 0.04, "isotope": "25Mg", "quadrupole_coupling_size_MHz": 2.73, "highest_NQR_line_MHz": 0.819}, "Al1": {"Vzz_1e21_V_per_m2": -0.44, "asymmetry": 0.46, "Vzz_axis": "at 47° to its shortest bond (to Y)", "isotope": "27Al", "quadrupole_coupling_size_MHz": 1.56, "highest_NQR_line_MHz": 0.45}, "Al2": {"Vzz_1e21_V_per_m2": 1.69, "asymmetry": 0.74, "Vzz_axis": "at 85° to its shortest bond (to Y)", "isotope": "27Al", "quadrupole_coupling_size_MHz": 6.0, "highest_NQR_line_MHz": 1.66}, "Al3": {"Vzz_1e21_V_per_m2": -1.14, "asymmetry": 0.11, "Vzz_axis": "at 57° to its shortest bond (to Y)", "isotope": "27Al", "quadrupole_coupling_size_MHz": 4.04, "highest_NQR_line_MHz": 1.21}}}, "ground_state": {"method": "r²SCAN", "program": "dft", "energy_above_hull_meV_per_atom": 61, "magnetic_order": "none"}, "notes_on_the_results": {"notes": ["By Löwdin's projections, Al1's p orbital along the axis of Vzz holds 0.83 electrons, and the two across it 0.82 each on average; Al2's p orbital along the axis of Vzz holds 0.79 electrons, and the two across it 0.88 each on average; Al3's p orbital along the axis of Vzz holds 0.93 electrons, and the two across it 0.77 each on average. These counts move charge from anions to cations, so they compare only between sites with like neighbours, and to about 0.03 electron. In our tests an imbalance of under 0.2 electron followed the gradient poorly.", "At Y1, Y2, Y3, Y4, Y5, Y6 and Mg, a coarser mesh of k-points may change the gradient by up to a quarter, or by 0.04 × 10²¹ V/m² where it is small.", "Where the asymmetry is near 1, Vzz's sign and axis say little."]}, "run_times": {"this_property": ["r²SCAN single point with electric field gradients, 2 runs (20 atoms): 18 s (168 k-points) and 49 s (360 k-points) on 16 vCPUs (Intel Xeon).", "r²SCAN single point (20 atoms, 168 k-points): 62 s on 16 vCPUs (Intel Xeon).", "Together these used 34 vCPU-minutes."]}}